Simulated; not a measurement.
{"formula": "Zr3NiIr2Ga3", "space_group": "P-62m", "property": "Mössbauer parameters", "of": {"nucleus": "193Ir"}, "method": {"name": "r²SCAN", "program": "dft", "known_error": "These runs use's own PAW data, which differ from the ground state's."}, "notes": ["Spin–orbit coupling is left out, which can move the gradients at and beside Ir. In our tests it moved some heavy elements' by next to nothing, and Bi's in Bi₂Se₃ by over half."], "structure": {"cell": {"a": 7.26, "c": 3.271}, "sites": [["Zr", "3f", 0.3911, 0, 0], ["Ni", "1a", 0, 0, 0], ["Ir", "2d", "1/3", "2/3", 0.5], ["Ga", "3g", 0.7395, 0, 0.5]], "relaxed_in": "r²SCAN", "starting_structure": "a calculated one from the Open Quantum Materials Database"}, "values": {"sites": {"Ir": {"isomer_shift_mm_per_s": 1.39, "quadrupole_splitting_mm_per_s": 6.67, "Vzz_1e21_V_per_m2": 43.2, "asymmetry": 0, "Vzz_axis": "along c"}}}, "ground_state": {"method": "r²SCAN", "program": "dft", "energy_above_hull_meV_per_atom": 0, "magnetic_order": "none"}, "notes_on_the_results": {"notes": ["The parameters are for atoms at rest. Velocities are for the γ ray of 73 keV. The splitting has the sign of eQVzz, for the ground level's tabulated quadrupole moment Q of +751 mb (Stone, IAEA, INDC(NDS)-0833, 2021).", "By Löwdin's projections in the DFT code, Ir's d orbitals hold 7.98 electrons, and dxy + dx²−y² − (dxz + dyz)/2 − dz² is +0.10, with z along the axis of Vzz. These counts move charge from anions to cations, so they compare only between sites with like neighbours, and to about 0.03 electron. A positive imbalance makes Vzz more positive, but uneven p orbitals, which aren't counted, often outweigh it.", "The isomer shift is against Ir metal, from the density at the nucleus by a straight line that is fitted to the measured shifts of 7 sites. So few sites make the known error itself unsure, and five of them are complex ions, which we calculated in salts of our own choice."]}, "run_times": {"this_property": ["r²SCAN single point with electric field gradients (9 atoms, 3,600 k-points): 87 s on 4 vCPUs (Intel Xeon).", "r²SCAN single point with electric field gradients on a coarser k-mesh as a check (9 atoms, 1,539 k-points): 80 s on 4 vCPUs (Intel Xeon).", "r²SCAN single point (9 atoms, 735 k-points): 36 s on 4 vCPUs (AMD EPYC).", "Together these used 14 vCPU-minutes."]}}